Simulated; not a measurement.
{"material": "R-3m Bi(01-12) on P2₁/c MoO₂(10-1)", "family": "joints between two conductors", "design": {"substrate": "MoO2", "film": "Bi", "fit": 1}, "method": "One abrupt interface between two stoichiometric slabs in vacuum, at 0 K, with the film strained to the substrate. Indices are on the axes of each space group's standard setting. Each crystal was relaxed beforehand in r²SCAN+rVV10 in VASP. The learned potential PET-MAD ranked its faces and endings, and with D3 chose the arrangement, and but for magnetic metals and some other magnets set the film's thinning and inner displacements and each slab's far face, which DFT holds as they are. r²SCAN+rVV10 in our DFT code (PAW, 480 eV, dipole correction) relaxed up to 6 Å on each side of the interface, and the same atoms of each slab alone, for up to three pairs of endings. The values are those of the pair with the highest work of separation less the cost of its two cuts, which is the potential's less what the bare slabs gain in DFT.", "check_against_measurements": {"summary": "The works were compared with published values for 30 pairs. The 6 pairs of solid elements, whose values rest on estimated surface energies, were 0.27 J/m² off (root mean square), but the 24 of a metal on a carbide, nitride or boride, mostly measured as liquid drops and then raised by 28% (the median by which the solid metals' calculated surface energies exceed their liquids' measured surface tensions), were 1.3 J/m² too high on average, and their differences hardly beat predicting none (1.15 against 1.26 J/m²). The work functions of 41 faces, nearly all of elements, were 0.31 eV off, and 0.11 eV too low on average. Works between other compounds, and the distance, are unchecked. About a fifth of the library was added after this comparison: most of its magnets, ordered alloys and semimetals, every crystal of over 24 atoms, and those with Pr, Nd or a noble gas.", "properties": {"work of separation": {"bar": "missed, with an error in a change of 1.18 J/m², against a bar of 0.45 and 1.44 for predicting no change", "least_change_taken_as_resolved": "1.45 J/m²"}, "contact potential": {"bar": "missed, with an error in a change of 0.41 eV, against a bar of 0.30 and 0.82 for predicting no change", "least_change_taken_as_resolved": "0.45 eV"}}}, "known_limit": "So thin a slab of Bi(01-12) tends to pair its four planes into two bilayers, and then lacks the bulk's interior.", "warnings": ["Nothing tests whether the two crystals would react, or whether this interface could be grown. Other faces, endings or oxygen contents can give very different values."], "substrate": {"formula": "MoO2", "space_group": "P2_1/c", "lattice_lengths_A": [5.534, 4.865, 5.636], "face": "(10-1)", "cells_in_the_ending": 1, "outer_planes_before_relaxing": "O₂, Mo₂ at 1.1 Å, O₂ at 2.2 Å, O₂ at 2.5 Å", "bare_work_function_eV": 4.81}, "film": {"formula": "Bi", "space_group": "R-3m", "lattice_lengths_A": [4.524, 4.524, 12.052], "face": "(01-12)", "cells_in_the_ending": 1, "outer_planes_before_relaxing": "Bi₂, Bi₂ at 3.4 Å", "note": "The lattice lengths are the unstrained crystal's, and the bare levels the strained film's.", "bare_work_function_eV": 4.06}, "fit": "5 cells of Bi(01-12) on 4 of MoO₂(10-1), with [01-1-1] along [010], in 108.4 Å² and 160 atoms; the film is strained by +1.5% and −1.5% in the plane and +0.1% along its normal", "values": {"work_of_separation_J_per_m2": 0.54, "shortest_distance_across_A": 2.68, "contact_potential_eV": -0.75}, "standard_errors": {}, "definitions": {"work_of_separation_J_per_m2": "The energy to part the interface into two relaxed slabs, with the film still strained.", "shortest_distance_across_A": "The shortest distance between an atom of the substrate and one of the film.", "contact_potential_eV": "The film's work function less the substrate's, on the bare faces that join."}, "search": ["the learned potential PET-MAD, with D3's dispersion, relaxed 32 placings, and has a work of separation of 0.37 J/m² for this one", "MoO₂ ends, before relaxing and in one cell of its face, in O₂, Mo₂ at 1.1 Å, O₂ at 2.2 Å, O₂ at 2.5 Å", "Bi ends, before relaxing and in one cell of its face, in Bi₂, Bi₂ at 3.4 Å"], "other_endings": [], "bonding": "shortest distance across 2.68 Å (Bi–O, the film's atom first); contacts within 1.17 times their covalent radii and 0.7 Å of both atoms' shortest: none", "structure": {"cell_A": [[4.865, 0.0, 0.0], [0.0, 22.275, 0.0], [0.0, 0.0, 38.4]], "symbols": "O O Mo Mo O O O O Mo Mo O O O O Mo Mo O O O O Mo Mo O O O O Mo Mo O O O O Mo Mo O O O O Mo Mo O O O O Mo Mo O O O O Mo Mo O O O O Mo Mo O O O O Mo Mo O O O O Mo Mo O O O O Mo Mo O O O O Mo Mo O O O O Mo Mo O O O O Mo Mo O O O O Mo Mo O O O O Mo Mo O O O O Mo Mo O O O O Mo Mo O O Bi Bi Bi Bi Bi Bi Bi Bi Bi Bi Bi Bi Bi Bi Bi Bi Bi Bi Bi Bi Bi Bi Bi Bi Bi Bi Bi Bi Bi Bi Bi Bi Bi Bi Bi Bi Bi Bi Bi Bi", "substrate_atoms": 120, "positions_from_the_learned_potential_A": [[2.5, 3.88, 6.81], [3.0, 1.2, 7.11], [2.45, 5.24, 8.13], [2.5, 2.65, 8.27], [1.34, 1.17, 9.0], [1.3, 3.98, 9.16], [3.79, 5.32, 9.42], [3.87, 2.63, 9.55], [0.01, 1.04, 10.53], [4.82, 4.14, 10.66], [0.97, 2.56, 11.51], [1.08, 5.42, 11.67], [3.49, 1.2, 11.85], [3.4, 4.05, 12.01], [2.39, 2.47, 12.91], [2.47, 0.0, 13.08], [1.46, 4.0, 13.97], [1.36, 1.28, 14.12], [3.77, 2.63, 14.32], [3.89, 5.48, 14.47], [0.04, 3.91, 15.33], [4.85, 1.43, 15.45], [1.0, 5.42, 16.44], [1.08, 2.72, 16.57], [3.58, 4.07, 16.86], [3.5, 1.32, 16.96], [2.36, 5.4, 17.72], [2.41, 2.8, 17.85], [1.93, 1.27, 18.95], [2.31, 4.16, 19.21], [2.5, 9.45, 6.81], [3.0, 6.76, 7.11], [2.45, 10.81, 8.13], [2.5, 8.21, 8.27], [1.34, 6.73, 9.0], [1.3, 9.55, 9.16], [3.79, 10.89, 9.42], [3.87, 8.2, 9.55], [0.01, 6.61, 10.53], [4.82, 9.7, 10.66], [0.97, 8.13, 11.51], [1.08, 10.99, 11.67], [3.49, 6.77, 11.85], [3.4, 9.62, 12.01], [2.39, 8.04, 12.91], [2.47, 5.57, 13.08], [1.46, 9.57, 13.97], [1.36, 6.85, 14.12], [3.77, 8.2, 14.31], [3.89, 11.05, 14.47], [0.04, 9.48, 15.33], [4.85, 7.0, 15.45], [1.0, 10.99, 16.44], [1.07, 8.28, 16.56], [3.58, 9.64, 16.85], [3.5, 6.89, 16.96], [2.36, 10.96, 17.72], [2.41, 8.38, 17.84], [1.94, 6.85, 18.95], [2.3, 9.72, 19.2], [2.5, 15.02, 6.81], [3.0, 12.33, 7.11], [2.45, 16.37, 8.13], [2.5, 13.78, 8.27], [1.34, 12.3, 9.0], [1.3, 15.12, 9.16], [3.79, 16.46, 9.42], [3.87, 13.77, 9.55], [0.01, 12.18, 10.53], [4.82, 15.27, 10.66], [0.97, 13.7, 11.51], [1.08, 16.56, 11.67], [3.49, 12.33, 11.85], [3.4, 15.19, 12.01], [2.39, 13.61, 12.91], [2.47, 11.14, 13.08], [1.46, 15.14, 13.97], [1.36, 12.42, 14.12], [3.77, 13.76, 14.32], [3.89, 16.62, 14.47], [0.04, 15.05, 15.33], [4.85, 12.57, 15.45], [1.0, 16.55, 16.44], [1.08, 13.85, 16.56], [3.58, 15.21, 16.86], [3.5, 12.46, 16.97], [2.36, 16.53, 17.72], [2.41, 13.95, 17.85], [1.9, 12.42, 18.94], [2.3, 15.3, 19.21], [2.5, 20.59, 6.81], [3.0, 17.9, 7.11], [2.45, 21.94, 8.13], [2.5, 19.35, 8.27], [1.34, 17.87, 9.0], [1.3, 20.69, 9.16], [3.79, 22.03, 9.42], [3.87, 19.34, 9.55], [0.01, 17.75, 10.53], [4.82, 20.84, 10.66], [0.97, 19.27, 11.51], [1.08, 22.13, 11.67], [3.49, 17.9, 11.85], [3.4, 20.75, 12.01], [2.39, 19.18, 12.91], [2.47, 16.71, 13.08], [1.46, 20.71, 13.97], [1.36, 17.99, 14.12], [3.77, 19.33, 14.32], [3.89, 22.19, 14.47], [0.04, 20.62, 15.33], [4.85, 18.14, 15.45], [1.0, 22.12, 16.44], [1.08, 19.42, 16.56], [3.58, 20.78, 16.86], [3.5, 18.03, 16.97], [2.36, 22.1, 17.72], [2.41, 19.51, 17.85], [1.91, 17.98, 18.94], [2.3, 20.86, 19.2], [2.14, 8.75, 31.59], [4.18, 10.98, 31.54], [4.49, 10.97, 28.48], [1.71, 8.75, 28.51], [2.19, 13.16, 25.04], [4.27, 10.93, 24.95], [4.64, 10.92, 21.92], [1.83, 8.69, 22.07], [2.14, 13.21, 31.59], [4.18, 15.43, 31.54], [4.49, 15.43, 28.48], [1.71, 13.2, 28.51], [2.19, 17.62, 25.02], [4.27, 15.39, 24.93], [4.64, 15.39, 21.91], [1.83, 13.15, 22.01], [2.14, 17.66, 31.59], [4.18, 19.89, 31.54], [4.49, 19.88, 28.48], [1.71, 17.66, 28.51], [2.18, 22.08, 25.05], [4.26, 19.85, 24.94], [4.64, 19.85, 21.92], [1.84, 17.62, 21.99], [2.14, 22.12, 31.59], [4.18, 2.07, 31.54], [4.49, 2.06, 28.48], [1.71, 22.11, 28.51], [2.18, 4.25, 25.11], [4.26, 2.03, 24.93], [4.63, 2.04, 21.9], [1.83, 22.09, 22.03], [2.14, 4.3, 31.59], [4.18, 6.52, 31.54], [4.49, 6.52, 28.48], [1.71, 4.29, 28.51], [2.19, 8.7, 25.09], [4.26, 6.47, 24.93], [4.63, 6.47, 21.9], [1.84, 4.26, 22.09]], "relaxed_positions_A": [[2.5, 3.88, 6.81], [3.0, 1.2, 7.11], [2.45, 5.24, 8.13], [2.5, 2.65, 8.27], [1.34, 1.17, 9.0], [1.3, 3.98, 9.16], [3.79, 5.32, 9.42], [3.87, 2.63, 9.55], [0.01, 1.04, 10.53], [4.82, 4.14, 10.66], [0.97, 2.56, 11.51], [1.08, 5.42, 11.67], [3.49, 1.2, 11.85], [3.4, 4.05, 12.01], [2.39, 2.47, 12.91], [2.47, 0.0, 13.08], [1.44, 3.99, 13.97], [1.33, 1.28, 14.09], [3.75, 2.65, 14.34], [3.87, 5.48, 14.5], [0.04, 3.91, 15.36], [4.87, 1.46, 15.44], [1.03, 5.46, 16.44], [1.14, 2.7, 16.54], [3.64, 4.06, 17.01], [3.64, 1.3, 17.04], [2.4, 5.47, 17.71], [2.45, 2.68, 17.83], [2.14, 1.23, 19.09], [2.15, 4.13, 19.11], [2.5, 9.45, 6.81], [3.0, 6.76, 7.11], [2.45, 10.81, 8.13], [2.5, 8.21, 8.27], [1.34, 6.73, 9.0], [1.3, 9.55, 9.16], [3.79, 10.89, 9.42], [3.87, 8.2, 9.55], [0.01, 6.61, 10.53], [4.82, 9.7, 10.66], [0.97, 8.13, 11.51], [1.08, 10.99, 11.67], [3.49, 6.77, 11.85], [3.4, 9.62, 12.01], [2.39, 8.04, 12.91], [2.47, 5.57, 13.08], [1.44, 9.56, 13.97], [1.33, 6.85, 14.09], [3.75, 8.22, 14.34], [3.87, 11.05, 14.5], [0.04, 9.48, 15.36], [4.86, 7.02, 15.44], [1.04, 11.02, 16.44], [1.14, 8.27, 16.53], [3.64, 9.63, 17.0], [3.64, 6.87, 17.04], [2.4, 11.03, 17.72], [2.45, 8.26, 17.81], [2.14, 6.82, 19.1], [2.17, 9.67, 19.11], [2.5, 15.02, 6.81], [3.0, 12.33, 7.11], [2.45, 16.37, 8.13], [2.5, 13.78, 8.27], [1.34, 12.3, 9.0], [1.3, 15.12, 9.16], [3.79, 16.46, 9.42], [3.87, 13.77, 9.55], [0.01, 12.18, 10.53], [4.82, 15.27, 10.66], [0.97, 13.7, 11.51], [1.08, 16.56, 11.67], [3.49, 12.33, 11.85], [3.4, 15.19, 12.01], [2.39, 13.61, 12.91], [2.47, 11.14, 13.08], [1.44, 15.13, 13.97], [1.34, 12.42, 14.09], [3.75, 13.79, 14.34], [3.87, 16.62, 14.5], [0.03, 15.04, 15.35], [4.87, 12.59, 15.44], [1.03, 16.59, 16.43], [1.14, 13.83, 16.53], [3.64, 15.2, 17.0], [3.64, 12.44, 17.04], [2.4, 16.59, 17.71], [2.45, 13.83, 17.81], [2.16, 12.41, 19.11], [2.15, 15.25, 19.1], [2.5, 20.59, 6.81], [3.0, 17.9, 7.11], [2.45, 21.94, 8.13], [2.5, 19.35, 8.27], [1.34, 17.87, 9.0], [1.3, 20.69, 9.16], [3.79, 22.03, 9.42], [3.87, 19.34, 9.55], [0.01, 17.75, 10.53], [4.82, 20.84, 10.66], [0.97, 19.27, 11.51], [1.08, 22.13, 11.67], [3.49, 17.9, 11.85], [3.4, 20.75, 12.01], [2.39, 19.18, 12.91], [2.47, 16.71, 13.08], [1.44, 20.7, 13.97], [1.33, 17.99, 14.09], [3.75, 19.35, 14.34], [3.87, 22.19, 14.5], [0.04, 20.61, 15.36], [4.87, 18.16, 15.44], [1.02, 22.16, 16.43], [1.15, 19.4, 16.54], [3.64, 20.77, 17.0], [3.64, 18.01, 17.05], [2.4, 22.17, 17.69], [2.45, 19.4, 17.83], [2.14, 17.94, 19.1], [2.15, 20.85, 19.1], [2.09, 8.72, 31.25], [4.13, 10.94, 31.19], [4.44, 10.94, 28.14], [1.66, 8.71, 28.17], [2.15, 13.18, 24.84], [4.2, 10.94, 24.49], [4.57, 10.94, 21.43], [1.75, 8.73, 21.79], [2.09, 13.17, 31.25], [4.13, 15.4, 31.19], [4.44, 15.39, 28.14], [1.66, 13.17, 28.17], [2.15, 17.62, 24.84], [4.21, 15.4, 24.44], [4.61, 15.39, 21.38], [1.77, 13.14, 21.78], [2.09, 17.63, 31.25], [4.13, 19.85, 31.19], [4.44, 19.85, 28.14], [1.66, 17.62, 28.17], [2.15, 22.08, 24.8], [4.2, 19.84, 24.45], [4.6, 19.83, 21.39], [1.79, 17.61, 21.75], [2.09, 22.08, 31.25], [4.13, 2.03, 31.19], [4.44, 2.03, 28.14], [1.66, 22.08, 28.17], [2.15, 4.26, 24.85], [4.2, 2.04, 24.45], [4.6, 2.06, 21.39], [1.76, 22.08, 21.73], [2.09, 4.26, 31.25], [4.13, 6.49, 31.19], [4.44, 6.48, 28.14], [1.66, 4.26, 28.17], [2.15, 8.7, 24.84], [4.21, 6.47, 24.45], [4.6, 6.48, 21.39], [1.79, 4.28, 21.77]], "largest_force_eV_per_A": 0.067}, "notes_on_the_results": {"warnings": ["Alone, the slab of MoO₂ has rearranged, moving an atom of O by 1.2 Å, much as in the joined cell. Its bare levels are that slab's, and the work is measured against it."]}, "run_times": ["structure search with the learned potential PET-MAD and D3 (160 atoms): 307 s on 16 vCPUs (AMD EPYC).", "r²SCAN+rVV10 relaxation of a slab in our DFT code, 3 runs (40 to 160 atoms): 45 to 1,074 s each on 16 vCPUs (AMD EPYC).", "r²SCAN+rVV10 single point of a slab in our DFT code (160 atoms): 184 s on 60 vCPUs (AMD EPYC).", "r²SCAN+rVV10 single point of a slab in our DFT code, 2 runs (40 to 120 atoms): 46 to 139 s each on 16 vCPUs (AMD EPYC)."]}